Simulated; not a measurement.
{"property": "capture of carriers at a defect's level", "host": "wurtzite ZnO", "formula": "ZnO", "space_group": "P6_3mc", "defect": "Mg on a site of Zn next to N on a site of O", "symbol": "Mg_Zn–N_O", "level": "(0/-1)", "series": ["Capture at the levels of Mg_Zn–N_O in wurtzite ZnO", "Capture at the (0/-1) level of Mg_Zn in wurtzite ZnO, alone and with a neighbouring defect", "Capture at the (0/-1) level of N_O in wurtzite ZnO, alone and with a neighbouring defect"], "method": "Every value is calculated by DFT, and not measured, in our plane-wave PAW DFT code. Each is under its method's name: the screened hybrid HSE06; DD-r²SCAN, which is r²SCAN with a share of 1/ε∞ = 0.229 of unscreened exact exchange; the middle-range hybrid HISS; or plain r²SCAN, whose gap is too narrow. The cell has 140 sites, on r²SCAN's lattice, with one mean-value k-point and smooth cutoffs centred on 510 eV (HSE06 and HISS) and 540 eV (DD-r²SCAN and r²SCAN). Each charge's start came from a search of many sites, shapes and spins in r²SCAN and HSE06, on an earlier build. HSE06 relaxed those starts. To find two states that a downhill path joins, one charge's structure is then given the other charge and relaxed. Each method relaxed both states at those spins, and followed each along the line through the minima, with closed shells kept unpolarised. Lower electronic states were searched for at both minima's structures, and not at the other points. The points take a looser SCF tolerance than the default, which moved a test's energy by under 0.2 meV. Where the carrier leaves its orbital on the defect, the difference of the two curves is extended as a straight line. Levels have Kumagai and Oba's correction (Phys. Rev. B 89, 195205), and count from that method's own band edges. The ions beyond the cell are added, as a second vibration that a point charge displaces, to the relaxation energies, Huang–Rhys factors, light, barriers and cross-sections. Cross-sections follow Alkauskas, Yan and Van de Walle (Phys. Rev. B 90, 075202), on each method's anharmonic curves. All take HSE06's electron–phonon coupling with the bands within 26 meV of the edge, uncorrected for the cell's charge, and a point charge's Sommerfeld factor at HSE06's harmonic mean mass. That analysis is by our own code. There is no spin–orbit coupling, dispersion term, vibrational entropy or narrowing of the gap by vibrations.", "lab_check": {"result": "This kind missed most of the marks that were set before it was compared with measurements. Only its levels passed. The figures are HSE06's, mostly for Si, Ge and GaN, and no gate oxide or silicon nitride was checked.", "levels": "Passed in HSE06 and DD-r²SCAN, and missed in the other two. 55 of 57 were found, and missed by 0.13 eV on average (10% of the gap), and by up to 0.67. DD-r²SCAN's missed by 0.13, HISS's by 0.18 and r²SCAN's by 0.28. Differences within a host missed by 0.14 eV, which is 90% of their mean size, though those over 0.2 eV had the right sign in 93% of pairs. The only three in oxides (Ga₂O₃ and ZnO) were all about 0.4 eV too shallow (34 to 71% of their depth). HSE06's gaps of GaN and AlN are 8% too narrow, and the other hybrids' 5 to 16% too wide. Oxides' gaps may be further off.", "relaxation_energies": "Missed. 20 were too large by 0.17 eV on average (53% of the measured mean), as an offset and not a factor, and the other hybrids' were larger still. In GaN about 0.07 eV of that comes from how the measured ones are defined. Changes within a host were good to 28%, and those over 0.1 eV had the right sign in 96% of pairs. Ten phonon energies were 37% too low, largely as they leave out the ions beyond the cell.", "light": "Missed. All 16 energies were too low, by 0.45 eV on average (17%; DD-r²SCAN's missed by 12% and HISS's by 11%) and by up to 1.3 in ZnO, though changes over 0.2 eV within a host all had the right sign. Ten widths in GaN were within 11% on average, but their order was unreliable.", "cross_sections": "Missed badly. 30 of 44 got a value. The 16 that release under three times their relaxation energy were off by a median factor of 10, and by up to 10⁵. The other 14 were off by a median factor of about 6,000, and by up to 10¹⁰ or more, nearly all too low, as were all 7 at attractive centres.", "barriers": "Missed. The cross-sections' own had a value for only 11, which missed by 0.02 eV on average, or as much as their size. Of the 16 classical barriers on the curves, 8 were under 0.1 eV, and the rest were 0.12 to 2.3 eV. So a high barrier or a small cross-section here doesn't show that the real capture is slow."}, "known_error": "A random sample, of 69 levels of 25 defects, was repeated in HSE06 in a cell about twice as large, at one k-point. In gaps over 2 eV the levels moved by 0.3% of the gap on average, the relaxation energies by 1.5% of their mean and the barriers by 5% of theirs. In narrower gaps those were 1.3%, 7% and 27%, the last mostly in a few cases. Cross-sections typically moved under twofold, but at worst by over 10⁵ (in Ge). By the later, fuller set of those repeats, about one in nine distances between the minima, and one in seven Huang–Rhys factors, moved by 10% or more. Searching 26 crossings in all coordinates changed their barriers by about 20% of their mean, and lowered 5 by over 0.1 eV. In a small cell, VASP's HSE06 repeated 172 sums of the two relaxation energies to 0.3% of their mean in the wider gaps, and to 0.5% in the narrower. In one more it ended in another electronic state, and was 55% higher. A barrier that rests on an extended curve is rough. Searching 61 defects again, with three times the random moves, found a lower state at 7 of their 183 stable charges (4%).", "definitions": "Q is the mass-weighted distance along the straight line from the higher charge's minimum (x = 0) to the lower's (x = 1). A charge's relaxation energy is its energy at the other's structure above its own minimum. Its phonon energy is from the cell's curvature along Q about that minimum, and its Huang–Rhys factor counts the phonons in its relaxation. A barrier on the curves is the least classical energy at which the two states meet, with the carrier at its band's edge. Tunnelling or a crossing off the line can make a real activation energy far lower, and a repulsive centre's field adds to it. Marcus's is (released − λ)²/4λ, for the mean relaxation energy λ, where the two are within twofold. A capture is inverted if it releases more than the final charge's relaxation energy. Light's energies are vertical ones, between the level and that band's edge. They're given where they lie in the gap and both charges keep the carrier on the defect, and don't show that it glows. A width is at half height, for a Gaussian. It takes one vibration along the line for all those in the cell, and so is narrower than they would give wherever soft and stiff ones both take part. A cross-section is for direct capture by many phonons alone, into one final structure, and is the coefficient over √(3kT/m), with the density-of-states mass. It leaves out capture through excited or hydrogen-like states, other vibrations, Auger capture and light, so a real one can be far larger. The carrier is taken to be in its band, though many oxides trap holes by themselves. A host's atom between the sites, with an empty site beside it, has sometimes just swung aside by about 1 Å, with its bonds whole. A small v is a vacancy.", "band_gap_eV": {"HSE06": 2.54, "DD-r²SCAN": 3.35, "HISS": 3.46, "r²SCAN": 1.26}, "level_above_valence_band_eV": {"HSE06": 1.57, "DD-r²SCAN": 2.13, "HISS": 2.21, "r²SCAN": 0.74}, "distance_between_the_minima_u½Å": {"HSE06": 2.01, "DD-r²SCAN": 2.03, "HISS": 2.01, "r²SCAN": 1.87}, "longest_move_of_an_atom_Å": {"HSE06": 0.13, "DD-r²SCAN": 0.13, "HISS": 0.13, "r²SCAN": 0.12}, "part_of_each_relaxation_energy_from_ions_beyond_the_cell_eV": 0.21, "states": [{"charge": 0, "net_spin_μB": 1, "structure_in_HSE06": "One N lies on a 4-fold site of O, with 3 Zn at 1.95 to 1.96 Å and 1 Mg at 2.15 Å. One Mg lies on a 4-fold site of Zn, with 3 O at 1.94 Å and 1 N at 2.15 Å. Those two atoms are 2.15 Å apart.", "relaxation_energy_eV": {"HSE06": 0.73, "DD-r²SCAN": 0.78, "HISS": 0.85, "r²SCAN": 0.54}, "phonon_energy_meV": {"HSE06": 32, "DD-r²SCAN": 34, "HISS": 36, "r²SCAN": 29}, "Huang_Rhys_factor": {"HSE06": 19.0, "DD-r²SCAN": 20.0, "HISS": 21.0, "r²SCAN": 14.0}}, {"charge": -1, "net_spin_μB": 0, "structure_in_HSE06": "One N lies on a 4-fold site of O, with 3 Zn at 1.90 Å and 1 Mg at 1.98 Å. One Mg lies on a 4-fold site of Zn, with 1 N at 1.98 Å and 3 O at 1.98 Å. Those two atoms are 1.98 Å apart.", "relaxation_energy_eV": {"HSE06": 0.78, "DD-r²SCAN": 0.82, "HISS": 0.89, "r²SCAN": 0.61}, "phonon_energy_meV": {"HSE06": 35, "DD-r²SCAN": 37, "HISS": 39, "r²SCAN": 32}, "Huang_Rhys_factor": {"HSE06": 19.0, "DD-r²SCAN": 20.0, "HISS": 20.0, "r²SCAN": 16.0}}], "electron_capture": {"reaction": "Mg_Zn–N_O(0) + e⁻ → Mg_Zn–N_O(-1)", "centre": "neutral", "energy_released_eV": {"HSE06": 0.97, "DD-r²SCAN": 1.22, "HISS": 1.25, "r²SCAN": 0.52}, "barrier_on_the_curves_eV": {"HSE06": 0.01, "DD-r²SCAN": 0.05, "HISS": 0.03, "r²SCAN": 0.0}, "Marcus's_barrier_eV": {"HSE06": 0.02, "DD-r²SCAN": 0.05, "HISS": 0.04, "r²SCAN": 0.0}, "emitted_light_eV": {"HSE06": 0.2, "DD-r²SCAN": 0.39, "HISS": 0.35}, "absorbed_light_that_frees_the_carrier_eV": {"HSE06": 1.71, "DD-r²SCAN": 2.0, "HISS": 2.09, "r²SCAN": 1.06}, "direct_multiphonon_cross_section_at_300_K_cm²": {"HSE06": 3.4e-16, "DD-r²SCAN": 1.5e-16, "HISS": 1.9e-16, "r²SCAN": 3.5e-16}, "its_range_among_the_hybrids_in_decades": 0.4, "in_HSE06": {"coupling_eV_per_u½Å": 0.0094, "coupling_taken_at": "Mg_Zn–N_O(-1)", "Sommerfeld_factor_at_300_K": 1.0, "coefficient_at_300_K_cm³_per_s": 8.1e-09, "cross_section_cm²": {"150 K": 4.7e-16, "450 K": 2.8e-16}, "its_activation_energy_near_300_K_eV": -0.01}}, "hole_capture": {"reaction": "Mg_Zn–N_O(-1) + h⁺ → Mg_Zn–N_O(0)", "centre": "attractive", "energy_released_eV": {"HSE06": 1.57, "DD-r²SCAN": 2.13, "HISS": 2.21, "r²SCAN": 0.74}, "barrier_rests_on_an_extended_curve_in": "HSE06, DD-r²SCAN, HISS and r²SCAN", "barrier_on_the_curves_eV": {"r²SCAN": 0.02}, "Marcus's_barrier_eV": {"HSE06": 0.22, "DD-r²SCAN": 0.55, "HISS": 0.52, "r²SCAN": 0.01}, "emitted_light_eV": {"HSE06": 0.84, "DD-r²SCAN": 1.35, "HISS": 1.37, "r²SCAN": 0.2}, "its_width_at_0_K_eV": {"HSE06": 0.41, "DD-r²SCAN": 0.43, "HISS": 0.45}, "absorbed_light_that_frees_the_carrier_eV": {"HSE06": 2.35, "DD-r²SCAN": 2.96, "HISS": 3.11}, "doubts_on_the_cross_section": "An attractive centre often captures much faster through its hydrogen-like states.", "direct_multiphonon_cross_section_at_300_K_cm²": {"HSE06": 2.6e-18, "DD-r²SCAN": 7.5e-22, "HISS": 1.5e-21, "r²SCAN": 7.4e-16}, "its_range_among_the_hybrids_in_decades": 3.5, "in_HSE06": {"coupling_eV_per_u½Å": 0.0024, "coupling_taken_at": "Mg_Zn–N_O(0)", "Sommerfeld_factor_at_300_K": 15.0, "coefficient_at_300_K_cm³_per_s": 2.3e-11, "cross_section_cm²": {"150 K": 1.4e-18, "450 K": 5.7e-18}, "its_activation_energy_near_300_K_eV": 0.04}}, "agreement_between_methods": {"the_level_lies": {"in the gap's upper half": "HSE06, DD-r²SCAN, HISS and r²SCAN"}, "the_lower_barrier_on_the_curves_is": {"the electron's": "HSE06, DD-r²SCAN and HISS", "neither, within 0.05 eV or both too high": "r²SCAN"}, "the_electron's_capture_is": {"inverted": "HSE06, DD-r²SCAN and HISS", "not inverted": "r²SCAN"}, "the_hole's_capture_is": {"inverted": "HSE06, DD-r²SCAN, HISS and r²SCAN"}, "range_of_λ_among_the_hybrids_as_percent_of_its_mean": 15}, "atoms_in_HSE06": {"orbital_that_takes_the_carrier": "By Löwdin's projections at x = 0.5 and one k-point, which can make like atoms differ, it has 71% on N1 (mostly p), and 2% on the half of the atoms that is furthest from the defect.", "bonds_and_near_distances_that_change_most_Å_from_0_to_-1": ["N1–Mg1 2.150 → 1.976", "Zn3–N1 1.958 → 1.900", "Zn2–N1 1.957 → 1.900", "Zn1–N1 1.955 → 1.900", "O5–Zn3 1.975 → 2.025", "Zn2–O4 1.976 → 2.025"], "columns": "atom | place at x = 0, in Å from the defect's middle | move to x = 1, in Å | moments at x = 0 and 1, in μB | Bader charges likewise", "nearest_atoms": ["N1 | 0.01 0.00 1.07 | 0.00 0.00 -0.13 | 0.70 0.00 | -1.28 -1.72", "Mg1 | -0.01 0.00 -1.07 | 0.01 0.00 0.05 | 0.06 0.00 | 1.73 1.72", "O1 | -1.61 -0.93 -1.63 | 0.00 -0.01 -0.05 | 0.01 0.00 | -1.41 -1.40", "O2 | 0.00 1.86 -1.63 | 0.00 0.01 -0.05 | 0.01 0.00 | -1.41 -1.40", "O3 | 1.61 -0.93 -1.62 | 0.01 -0.01 -0.06 | 0.01 0.00 | -1.41 -1.40", "Zn1 | 1.64 -0.94 1.57 | -0.09 0.05 0.00 | 0.04 0.00 | 1.26 1.22", "Zn2 | 0.01 1.89 1.57 | 0.00 -0.10 0.01 | 0.04 0.00 | 1.26 1.21", "Zn3 | -1.64 -0.95 1.56 | 0.09 0.05 0.01 | 0.04 0.00 | 1.26 1.22", "O4 | 1.64 2.83 0.96 | -0.01 0.01 0.01 | 0.00 0.00 | -1.31 -1.31", "O5 | -1.64 -2.83 0.96 | 0.00 0.00 0.01 | 0.00 0.00 | -1.31 -1.31"]}, "curves_in_HSE06": {"columns": "x | Q in u½Å | the cell's energy in eV above its own minimum, of Mg_Zn–N_O(0) | of Mg_Zn–N_O(-1). Brackets mark a point that the curve leaves out, as one charge's electrons are changing their state there or before it, and a dash one that wasn't obtained.", "points": ["-2.32 | -4.67 | 2.588 | (5.063)", "-1.69 | -3.39 | 1.393 | 3.561", "-1.09 | -2.20 | 0.594 | 2.290", "-0.52 | -1.05 | 0.137 | 1.265", "0.00 | 0.00 | 0.000 | 0.567", "0.25 | 0.50 | 0.032 | 0.324", "0.50 | 1.01 | 0.129 | 0.147", "0.75 | 1.51 | 0.293 | 0.037", "1.00 | 2.01 | 0.523 | 0.000", "1.49 | 2.99 | (1.141) | 0.149", "1.97 | 3.96 | – | 0.616", "2.44 | 4.91 | – | 1.420", "2.91 | 5.86 | – | 2.628"]}, "host_crystal": {"primitive_cell_Å": ["3.2354 0.0000 0.0000", "-1.6177 2.8020 0.0000", "0.0000 0.0000 5.2115"], "supercell_matrix": [[2, 4, -1], [1, -3, -1], [-4, -3, -1]], "nearest_image_Å": 12.4, "means_over_directions_in_r²SCAN": {"optical_permittivity": 4.36, "static_permittivity": 9.08, "mean_longitudinal_optical_phonon_meV": 70}, "masses_of_one_band_and_valley_in_HSE06": {"electron": {"density_of_states": 0.25, "harmonic_mean": 0.25}, "hole": {"density_of_states": 1.7, "harmonic_mean": 0.7}}}, "notes_on_the_results": {"notes_with_values_in_HSE06_unless_they_name_another_method": ["In the search for starts this pair at 0 and -1 lay above its separated parts at every Fermi level, so there it isn't bound, and would last only while they can't move."]}, "run_times": ["HSE06 relaxation and search for lower electronic states in our DFT code, 3 runs (140 atoms): 22 to 37 s each on one H100.", "HSE06 in our DFT code: both charges' relaxations, the points of both curves, and the searches for lower electronic states (140 atoms): 189 s on one H100.", "HSE06 relaxation of the perfect supercell, and band edges in the primitive cell, in our DFT code (140 atoms): 13 s on one H200.", "HSE06 electron–phonon couplings with the band edges in our DFT code (140 atoms): 123 s on one H100.", "DD-r²SCAN in our DFT code: both charges' relaxations, the points of both curves, and the searches for lower electronic states (140 atoms): 268 s on one H100.", "DD-r²SCAN relaxation of the perfect supercell, and band edges in the primitive cell, in our DFT code (140 atoms): 17 s on one H200.", "HISS in our DFT code: both charges' relaxations, the points of both curves, and the searches for lower electronic states (140 atoms): 299 s on one H100.", "HISS relaxation of the perfect supercell, and band edges in the primitive cell, in our DFT code (140 atoms): 26 s on one H200.", "r²SCAN in our DFT code: both charges' relaxations, the points of both curves, and the searches for lower electronic states (140 atoms): 895 s on 32 vCPUs (AMD EPYC 9755).", "r²SCAN relaxation of the perfect supercell, and band edges in the primitive cell, in our DFT code (140 atoms): 12 s on 32 vCPUs (AMD EPYC)."]}